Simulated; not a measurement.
{"formula": "AgCd2GaS4", "space_group": "Pmn2_1", "property": "relaxed structure and ground state", "method": {"name": "r²SCAN", "program": "ABINIT 10.8.3", "in_general": "The crystal is relaxed with density functional theory in ABINIT, a plane-wave PAW code, using r²SCAN, a meta-GGA functional, with spin. DFT starts from a learned potential's guess (PET-MAD or PET-OMat) where that lies near the starting structure, and from the starting structure too where the guess goes far. A few collinear magnetic orders are tried wherever a moment survives, and the relaxation keeps the starting symmetry unless such an order lowers it. All this is at 0 K, for perfectly ordered crystals, without zero-point energy, spin–orbit coupling, a Hubbard U or long-range dispersion forces. ABINIT's PAW files are the JTH set, which was made with PBE."}, "structure": {"cell": {"a": 8.178, "b": 6.926, "c": 6.633}, "sites": [["Ag", "2a", 0, 0.1594, 0], ["Cd", "4b", 0.2469, 0.324, 0.4953], ["Ga", "2a", 0, 0.8229, 0.4992], ["S", "2a", 0, 0.1336, 0.6145], ["S", "2a", 0, 0.8197, 0.1554], ["S", "4b", 0.2323, 0.6751, 0.6119]], "relaxed_in": "r²SCAN", "starting_structure": "a measured one from the Crystallography Open Database", "before_relaxation": {"space_group": "Pmn2_1", "cell": {"a": 8.139, "b": 6.939, "c": 6.601}, "sites": [["Ag", "2a", 0, 0.161, 0], ["Cd", "4b", 0.2477, 0.3264, 0.4972], ["Ga", "2a", 0, 0.8257, 0.5002], ["S", "2a", 0, 0.1394, 0.6132], ["S", "2a", 0, 0.8222, 0.1461], ["S", "4b", 0.2357, 0.6725, 0.6132]]}}, "values": {"volume_Å3_per_atom": 23.48, "density_g_per_cm3": 4.69, "formation_energy_eV_per_atom": -0.725, "band_gap_eV": 1.55, "least_direct_gap_eV": 1.55, "magnetic_order": "none"}, "measured": ["Measured at an unlisted temperature: a = 8.139 Å, b = 6.939 Å and c = 6.601 Å (Pervukhina et al., Acta Crystallographica E, 2005; COD 2205826). The relaxed volume is 0.8% larger. In the measured cell, the relaxed fractional coordinates put every atom within 0.07 Å of its measured place."], "notes_on_the_results": {"notes": ["Relaxed AgCd₂GaS₄: space group Pmn2_1, 16 atoms in the primitive cell, 23.48 Å³ per atom, 4.69 g/cm³", "Neighbours: Ag has 4 S (1 at 2.56, 1 at 2.57 and 2 at 2.58 Å) [AgS₄ tetrahedron, angles 107 to 116°]. Cd has 4 S (1 at 2.53, 1 at 2.54 and 2 at 2.55 Å) [CdS₄ tetrahedron]. Ga has 4 S at 2.28 Å [GaS₄ tetrahedron]. S1 has 1 Ga at 2.28 Å, 2 Cd at 2.54 Å and 1 Ag at 2.56 Å. S2 has 1 Ga at 2.28 Å, 2 Cd at 2.53 Å and 1 Ag at 2.57 Å. S3 has 1 Ga at 2.28 Å, 2 Cd at 2.55 Å and 1 Ag at 2.58 Å. The shortest Ag–Cd distance is 3.94 Å.", "Formation energy: −0.725 eV per atom, from fcc Ag (space group Fm-3m), hcp Cd (space group P6_3/mmc), α-Ga (space group Cmce) and orthorhombic S₈ (space group Fddd).", "Magnetism: no moments survive from a start with parallel spins.", "Band gap (r²SCAN): 1.55 eV, direct, at Γ."]}, "run_times": {"this_calculation": ["ABINIT, r²SCAN single point, 2 runs (16 atoms): 5.0 min (72 k-points) and 40 min (3×3×3 k-mesh, spin-polarised, light settings) on 16 vCPUs (AMD EPYC).", "The learned potential PET-OMat, finite-difference Hessian to precondition DFT's relaxation (16 atoms): 9 s on 4 vCPUs (AMD EPYC).", "ABINIT, r²SCAN relaxation (16 atoms, 3×3×3 k-mesh, 3 steps): 7.4 min on 16 vCPUs (AMD EPYC).", "ABINIT, r²SCAN single point with band energies (16 atoms, 36 k-points, bands at 70 k-points): 16 min on 16 vCPUs (AMD EPYC).", "Together these used 18 vCPU-hours."]}}